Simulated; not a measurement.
{"formula": "BiMnSnO6", "space_group": "Pc", "property": "phonon spectrum", "method": {"name": "harmonic phonons by finite displacements in r²SCAN+U", "program": "Our DFT code for the forces and phonopy 4.13 for the interpolation, with our own scripts for the force constants and sums", "known_error": "In our tests of r²SCAN, 11 of 136 crystals with a measured structure had an imaginary mode, and in 7 crystals whose lowest mode was at 20i to 73i cm⁻¹, VASP's lay within 9 cm⁻¹ of it."}, "notes": ["The force constants are from frozen waves at 8 distinct wavevectors, on a superlattice that is at least 9 Å across.", "The electrons are smeared by 0.15 eV, which weakens any anomaly that comes from the Fermi surface.", "The zone's boundary is listed only where a wave doubles the cell.", "r²SCAN can invent an imaginary mode in a magnetic metal: in our test it gave a stable ferromagnet (hcp Co) a large one, in two programs.", "The k-points can move a metal's low modes far: in our tests a denser mesh raised one by half in one metal, and made a large imaginary one real in another.", "A negative frequency is an imaginary one.", "Wavevectors q are in the reciprocal axes of the conventional cell.", "The vibrations are calculated without spin–orbit coupling, which can shift them with such heavy atoms.", "The remaining notes are on the crystal's structure and ground state.", "The ground state's two gaps alone don't show whether spin–orbit coupling has inverted the bands.", "r²SCAN+U can choose the wrong magnetic order, or give one to a crystal that really has none.", "With a U, an order of the d orbitals can distort a crystal far more than it really does."], "caution": "Some of these results are doubtful; see the notes after them.", "structure": {"cell": {"a": 4.759, "b": 4.764, "c": 10.564, "beta": 114.62}, "sites": [["Bi", "2a", 0, 0.2383, 0], ["Mn", "2a", 0.336, 0.2501, 0.3337], ["Sn", "2a", 0.6682, 0.2619, 0.6677], ["O", "2a", 0.0339, 0.4507, 0.8321], ["O", "2a", 0.3135, 0.078, 0.4947], ["O", "2a", 0.3673, 0.429, 0.1763], ["O", "2a", 0.6312, 0.0491, 0.8299], ["O", "2a", 0.6916, 0.4539, 0.5009], ["O", "2a", 0.9758, 0.0401, 0.1694]], "relaxed_in": "r²SCAN+U (U = 1.7 eV on Mn)", "starting_structure": "a calculated one from the Alexandria database"}, "values": {"has_imaginary_modes": true, "most_imaginary_frequency_cm-1": -72, "most_imaginary_at": "q = (1/2, 0, 0)", "highest_frequency_cm-1": 713, "optical_frequencies_at_gamma_cm-1": [81, 82, 104, 130, 136, 138, 174, 175, 184, 196, 199, 212, 215, 236, 237, 238, 252, 253, 255, 258, 280, 280, 297, 305, 306, 316, 344, 409, 424, 428, 451, 474, 485, 488, 500, 508, 513, 514, 518, 530, 537, 540, 561, 565, 588, 591, 613, 639, 659, 694, 706], "frequencies_at_zone_boundary_cm-1": {"q = (1/2, 0, 0)": [-72, 31, 107, 108, 111, 118, 140, 142, 146, 146, 175, 179, 188, 194, 199, 207, 212, 213, 219, 233, 234, 251, 265, 269, 285, 295, 299, 311, 316, 320, 320, 341, 428, 450, 452, 463, 472, 481, 490, 490, 514, 525, 530, 541, 556, 586, 588, 589, 631, 648, 661, 666, 691, 703], "q = (0, 1/2, 0)": [-64, -39, 95, 96, 119, 123, 130, 130, 153, 157, 165, 166, 192, 196, 198, 201, 212, 219, 241, 243, 254, 259, 263, 269, 274, 281, 292, 293, 312, 314, 347, 348, 433, 436, 450, 462, 477, 477, 491, 494, 516, 522, 529, 543, 568, 572, 590, 594, 633, 639, 668, 671, 692, 697], "q = (1/2, 0, 1/2)": [-51, -51, 96, 96, 119, 119, 131, 131, 157, 157, 165, 165, 194, 194, 204, 204, 209, 209, 246, 246, 258, 258, 264, 264, 276, 276, 295, 295, 313, 313, 348, 348, 437, 437, 453, 453, 476, 476, 493, 493, 521, 521, 538, 538, 563, 563, 593, 593, 639, 639, 664, 664, 698, 698], "q = (0, 1/2, 1/2)": [-49, -49, 107, 107, 114, 114, 139, 139, 147, 147, 180, 180, 188, 188, 206, 206, 211, 211, 221, 221, 241, 241, 266, 266, 286, 286, 308, 308, 319, 319, 332, 332, 435, 435, 460, 460, 471, 471, 493, 493, 520, 520, 539, 539, 574, 574, 588, 588, 637, 637, 671, 671, 693, 693], "q = (0, 0, 1/2)": [54, 54, 56, 56, 109, 109, 131, 131, 137, 137, 177, 177, 194, 194, 214, 214, 234, 234, 248, 248, 256, 256, 262, 262, 297, 297, 301, 301, 335, 335, 417, 417, 446, 446, 492, 492, 500, 500, 508, 508, 524, 524, 537, 537, 562, 562, 579, 579, 607, 607, 649, 649, 701, 701], "q = (1/2, 1/2, 0)": [70, 71, 84, 85, 121, 121, 134, 139, 172, 173, 188, 200, 210, 210, 216, 220, 221, 224, 227, 227, 231, 238, 251, 252, 298, 298, 320, 327, 330, 333, 366, 370, 441, 450, 473, 477, 484, 492, 498, 504, 510, 514, 525, 528, 542, 546, 580, 582, 622, 625, 664, 672, 703, 713], "q = (1/2, 1/2, 1/2)": [72, 72, 82, 82, 107, 107, 136, 136, 156, 156, 203, 203, 218, 218, 222, 222, 224, 224, 229, 229, 237, 237, 270, 270, 281, 281, 317, 317, 341, 341, 361, 361, 450, 450, 468, 468, 490, 490, 502, 502, 514, 514, 524, 524, 543, 543, 582, 582, 624, 624, 668, 668, 708, 708]}, "dispersion_cm-1": null, "density_of_states": {"bin_width_cm-1": 40, "percent_of_modes": [1, 3, 6, 8, 7, 11, 9, 8, 5, 1, 2, 6, 9, 7, 6, 4, 4, 4], "percent_imaginary": 0.4}, "mean_frequency_cm-1": null, "zero_point_energy_meV_per_atom": null, "vibrational_entropy_J_per_K_mol_atoms": null, "isochoric_heat_capacity_J_per_K_mol_atoms": null}, "ground_state": {"method": "r²SCAN+U", "program": "our DFT code", "energy_above_hull_meV_per_atom": 108, "magnetic_order": "antiferromagnetic"}, "notes_on_the_results": {"notes": ["The imaginary modes weren't calculated again with more k-points, although too few can make one where the bands are steep.", "There are imaginary modes at 4 of the 8 wavevectors that were calculated. The lowest calculated mode is 72i cm⁻¹ at q = (1/2, 0, 0). It has 59% of its kinetic energy on O, 22% on Bi and 19% on Sn. O moves furthest. So the crystal, as calculated, would distort at 0 K, unless zero-point motion prevents it. Heat can make such a structure stable, which harmonic phonons can't show.", "The sums over the modes don't count as values, since they need every mode to be real. With every imaginary mode, which is 0.4% of all, taken as a real one of the same size, the sums over the zone give a mean frequency of 350 cm⁻¹, a zero-point energy of 65.1 meV per atom, and at 298 K an entropy of 19.7 and a heat capacity of 19.2 J/(K·mol of atoms). The lowest gap in the spectrum runs from 674 to 689 cm⁻¹.", "It's calculated as a metal, without LO–TO splitting, so if the real crystal has a gap, the top of each band of modes may be too low.", "The forces are those of its calculated antiferromagnetic order at 0 K.", "Its d or f orbitals are ordered, and how its modes split depends on which of their states the search found.", "The remaining notes are on the crystal's structure and ground state.", "The crystal's relaxation began in space group P4_2nm with 18 atoms in the primitive cell, and didn't keep that symmetry.", "The crystal comes out as a metal with its U, which suits insulators: a U favours moments, and an order of charges or orbitals that would open a gap can be missed.", "r²SCAN+U can leave a compound of trivalent Mn without a gap, and in another magnetic order, where the real one is an insulating antiferromagnet."]}, "run_times": {"this_property": ["Our DFT code, r²SCAN+U single point, 244 runs (spin-polarised): from 67 s (36 atoms, 96 k-points) to 13 min (72 atoms, 48 k-points) on 16 vCPUs, summing to 24 h.", "phonopy, phonon spectrum and thermal properties from given force constants (18 atoms): 2 s on 4 vCPUs (AMD EPYC).", "phonopy, phonon density of states from given force constants (18 atoms): 1 s on 4 vCPUs (AMD EPYC).", "phonopy, phonon dispersion from given force constants (18 atoms): 1 s on 4 vCPUs (AMD EPYC).", "Together these used 378 vCPU-hours."]}}